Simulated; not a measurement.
{"formula": "DySb", "space_group": "Fm-3m", "property": "plasma frequency and Fermi velocity", "method": {"name": "r²SCAN+rVV10", "program": "Our DFT code and BoltzTraP2 26.3.1", "known_error": "In our tests on 28 metals, its plasma frequencies missed the measured ones by 13% in the median and were mostly too high, most of all in the magnets Fe and FeSn, at 1.7 and 2.6 times the measured."}, "notes": ["BoltzTraP2 interpolated the bands from 120 irreducible k-points. The sums over the Fermi surface are at 300 K, without spin–orbit coupling. The plasma frequency is Drude's, unscreened. All electrons are taken to have one mean free path λ, which isn't calculated. Correlations that make electrons heavier are left out.", "The remaining notes are on the crystal's structure and ground state.", "Dy is calculated as trivalent, with its 4f electrons held in the core, so their moment and levels are left out. Its PAW file is pslibrary's, regenerated with an added f projector that was set by agreement with VASP.", "The ground state's values with spin–orbit coupling are our DFT code's without it, plus the changes that VASP finds in r²SCAN, since our DFT code can't add it with our PAW files that hold 4f electrons in the core."], "values": {"plasma_frequency_eV": 2.48, "rms_fermi_velocity_1e5_m_per_s": 7.77, "resistivity_times_mean_free_path_1e-16_ohm_m2": 63.4}, "structure": {"cell": {"a": 6.157}, "sites": [["Dy", "4a", 0, 0, 0], ["Sb", "4b", 0.5, 0.5, 0.5]], "relaxed_in": "r²SCAN+rVV10", "starting_structure": "a measured one from the Crystallography Open Database"}, "ground_state": {"method": "r²SCAN+rVV10", "program": "our DFT code", "energy_above_hull_meV_per_atom": 0, "magnetic_order_without_4f_moments": "none"}, "notes_on_the_results": {"notes": ["On their own k-mesh, these sums have 0.11 states per eV and atom at the Fermi level."]}, "run_times": {"this_property": ["Our DFT code, r²SCAN+rVV10 single point with band energies, 3 runs (2 atoms, 9×9×9 k-mesh): from 6 s (bands at 56 k-points) to 7 s (bands at 320 k-points) on 4 vCPUs (AMD EPYC), summing to 20 s.", "BoltzTraP2, band interpolation and Boltzmann transport, 2 runs (2 atoms, 4 bands): 6 s (120 irreducible k-points) and 8 s (56 irreducible k-points) on 4 vCPUs (AMD EPYC).", "Together these used 2.3 vCPU-minutes."]}}